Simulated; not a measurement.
{"formula": "ZrTiRu", "space_group": "Cmcm", "property": "optical response and colour of a metal", "method": {"name": "r²SCAN", "program": "dft", "known_error": "In our tests on 21 metals, its reflectance near 633 nm missed the measured one by 4 percentage points in the median, but by 19 to 28 in copper, TiN and AuAl₂, and in an earlier test by 38 in VN."}, "notes": ["The spectrum is that of independent particles, without local fields or spin–orbit coupling. The free electrons' damping isn't calculated, but taken as 0.1 eV. The transitions between bands are smeared by 0.1 eV, and their lifetimes, which would smooth peaks and dips, are left out.", "A reflectance is a flat surface's at normal incidence, and the colour is that of its mirror reflection in daylight. They and ε are means over polarisations. The film is free-standing and has that mean ε, and the sunlight is AM1.5G. The sphere is far smaller than the wavelength, and a value for a range is a mean over photon energy.", "The lowest plasmon is taken as the first energy at which ε₁ rises through zero with an ε₂ under 2, or under 5 if that zero is sharp. The strongest peak of energy loss can lie far higher. Over 8 eV ε₁ often grazes zero, so the plasmon can be many eV wide, and another zero could have counted. Its energy hasn't been tested against measurement."], "values": {"unscreened_plasma_energy_of_free_electrons_eV": 3.79, "least_unscreened_plasma_energy_over_polarisations_eV": 3.04, "polarisation_of_plasmon_and_onset": "along a", "lowest_plasmon_eV": 14.39, "interband_onset_eV": null, "reflectance_percent": {"450 nm": 55, "550 nm": 55, "633 nm": 58, "650 nm": 59}, "permittivity_at_633_nm": {"ε1": 2.0, "ε2": 28}, "interband_ε2": {"0.5 eV": 52, "0.75 eV": 38, "1 eV": 32, "1.25 eV": 34, "1.5 eV": 35, "2 eV": 27, "3 eV": 20, "5 eV": 13}, "colour_CIELAB": {"L*": 80, "a*": 1, "b*": 1, "C*": 1}, "sunlight_absorbed_by_an_opaque_piece_percent": 41, "daylight_through_a_10_nm_film_percent": 17, "width_of_hyperbolic_range_eV": 0.0, "absorption_of_a_small_sphere_in_water_um2_per_um3": {"400 to 700 nm": 11, "700 to 1350 nm": 3.6}, "mean_interband_ε2_from_800_to_2500_nm": 37}, "structure": {"cell": {"a": 3.208, "b": 13.995, "c": 4.608}, "sites": [["Zr", "4c", 0, 0.0824, 0.25], ["Ti", "4c", 0, 0.7668, 0.25], ["Ru", "4c", 0, 0.4151, 0.25]], "relaxed_in": "r²SCAN", "starting_structure": "a calculated one from the Alexandria database"}, "ground_state": {"method": "r²SCAN", "program": "dft", "energy_above_hull_meV_per_atom": 51, "magnetic_order": "none"}, "notes_on_the_results": {"notes": ["The free electrons' plasma energy is 3.79 eV (4.3 along a, 3.0 along b and 3.9 along c). The plasmon is given for light polarised along a, where the crystal conducts best. That polarisation's ε₁ first rises through zero at 0.77 eV, but with an ε₂ of 41 that is too damped to count as a plasmon. The lowest zero that is sharp, or has little loss, is the plasmon at 14.39 eV.", "For light polarised along a, the ε₂ of the transitions between bands is already over 1 at 0.3 eV, the lowest energy that is looked at, so no onset is given. A clear window, in which it stays under 1 just above the plasmon, is looked for only where the plasmon lies under 5 eV.", "At 633 nm, by axis, ε is −1.1 + 28i along a, 4.5 + 31i along b and 2.6 + 27i along c. Depending on the polarisation, it reflects 59% along a, 59% along b and 57% along c, a contrast of 3 points by the unrounded values.", "The absorption of a small sphere of it in water has no strong, clear peak between 0.5 and 5 eV, but rises to 39 μm² per μm³ by 5 eV. The sphere's plasmon needs ε₁ near −3.5 and a small ε₂.", "From 2.50 eV to 3.36 eV, ε₁ is negative for one polarisation and positive for another, and that is the widest of several such stretches. But to count as hyperbolic it has to be larger in size than ε₂ in both, and no such range is 0.05 eV wide. Within that stretch it comes nearest at 2.64 eV, where ε is −0.74 + 22i along a, −3.8 + 24i along b and 5.2 + 21i along c."]}, "run_times": {"this_property": ["r²SCAN single point with independent-particle optics (6 atoms, 560 k-points, 280-point k-mesh for the optics, 103 bands, k·p interpolation between the k-points): 76 s on 4 vCPUs (Intel Xeon)."]}}